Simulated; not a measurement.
{"formula": "CsNa2TlI4", "space_group": "P2/m", "property": "refractive index and optical absorption", "method": {"name": "r²SCAN+rVV10 by independent particles, moved to HSE06's gap, without excitons, local fields, phonons or spin–orbit coupling", "program": "dft", "known_error": "In our tests on 54 crystals with direct gaps over 1.2 eV, it missed the refractive index measured below the gap by 3% on average, while Abbe numbers were about a quarter too high, and absorption near the edge was often only half the measured."}, "notes": ["If p, d or f levels of Tl and I form a band edge, spin–orbit coupling mixes them, which can brighten a weak or forbidden transition, though not one that parity forbids, and can shrink the spread between polarisations.", "The onsets share the error of HSE06's gap. In our tests on ten halides of Tl or Pb, HSE06 without spin–orbit coupling missed the measured gap by 0.3 eV on average, either way.", "In our tests on five halides of Tl or Pb, HSE06's gap with the coupling was 0.4 to 1.0 eV narrower than the measured one.", "Coordinates of k are in the reciprocal axes of the conventional cell.", "The remaining notes are on the crystal's structure and ground state.", "Without spin–orbit coupling, the gap in r²SCAN+rVV10 of a halide of Tl or Pb is typically about 10% too narrow.", "With spin–orbit coupling a gap in r²SCAN+rVV10 is usually too narrow, so it needn't be nearer the real one than the gap without."], "caution": "Some of these results are doubtful; see the notes after them.", "structure": {"cell": {"a": 8.245, "b": 4.739, "c": 8.672, "beta": 108.26}, "sites": [["Cs", "1a", 0, 0, 0], ["Na", "1f", 0, 0.5, 0.5], ["Na", "1g", 0.5, 0, 0.5], ["Tl", "1e", 0.5, 0.5, 0], ["I", "2m", 0.2513, 0, 0.7173], ["I", "2n", 0.2758, 0.5, 0.2922]], "relaxed_in": "r²SCAN+rVV10", "starting_structure": "a calculated one from the Alexandria database"}, "values": {"refractive_index_at_long_wavelengths": 1.95, "electronic_permittivity": 3.81, "refractive_index_at_589_nm": 2.03, "refractive_index_at_589_nm_by_polarisation": {"at 4° from a": 2.0, "along b": 2.01, "nearly perpendicular to the ab plane": 2.08}, "birefringence_at_long_wavelengths": 0.063, "birefringence_at_589_nm": 0.078, "abbe_number": 17, "onset_of_direct_absorption_at_1_per_μm_eV": 4.1, "onset_above_band_gap_eV": 0.3, "onset_of_direct_absorption_at_10_per_μm_eV": 4.39, "direct_absorption_at_589_nm_per_μm": 0, "efficiency_of_an_ideal_solar_cell_0.5_μm_thick_by_direct_absorption_percent": 0.0}, "ground_state": {"method": "r²SCAN+rVV10", "program": "dft", "energy_above_hull_meV_per_atom": 44, "magnetic_order": "none"}, "notes_on_the_results": {"notes": ["Every transition is moved up by 0.40 eV, which makes the least direct gap 4.06 eV, as in HSE06. The band gap in HSE06 is 3.80 eV, and without phonons nothing is absorbed between the two.", "The transition across r²SCAN+rVV10's least direct gap, at the zone-boundary point k = (0.5, 0, 0), is weak: its Kane energy 2|p|²/m is 0.83 eV, as a mean over polarisations. The first transition at that point whose mean Kane energy is 1 eV or more lies 0.35 eV higher.", "Some polarisation reaches 1 per μm at 4.06 eV, and at 4.25 eV all of them do, a spread of 0.19 eV. The first polarisation lies at 46° from a and the last along b, 90° apart.", "Up to 11 eV, the mean ε₂, smoothed by 0.1 eV, has peaks of 5.7 at 4.9 eV and 5.1 at 8.5 eV.", "Spin–orbit coupling, which is left out, narrows the least direct gap by 0.44 eV, and may move the onsets by as much."]}, "run_times": {"this_property": ["HSE06 single point with band energies (8 atoms, 16 k-points, bands at 3 k-points): 14 s on 16 vCPUs (Intel Xeon).", "r²SCAN+rVV10 single point with independent-particle optics (8 atoms, 54 k-points, 108 bands, k·p interpolation between the k-points): 61 s on 4 vCPUs (Intel Xeon).", "r²SCAN+rVV10 single point with independent-particle optics (8 atoms, 54 k-points, 1 k-point for the optics, 25 empty bands): 27 s on 4 vCPUs (Intel Xeon).", "Together these used 9.6 vCPU-minutes."]}}